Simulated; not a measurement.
{"formula": "PtCr2O8", "space_group": "C2/m", "property": "dielectric response", "method": {"name": "r²SCAN perturbation theory for the field, and r²SCAN+rVV10 finite displacements for the vibrations, at 0 K", "program": "dft", "known_error": "In our tests against measurements, in r²SCAN, electronic permittivities over 5, in transition metals' compounds, were typically 16% too high (12 crystals), and static ones under 20 in those compounds were 13% off (10, mostly measured at room temperature)."}, "notes": ["In our tests on crystals that have gaps under 1.5 eV and no Pb or Bi, the electronic permittivity was up to 40% off.", "The indices and the reflectance, at normal incidence, hold well below the gap and above the vibrations, and the polarisability is by Clausius and Mossotti's relation. A single permittivity is a mean over directions, and the single index and the reflectance follow from the mean electronic permittivity. The principal indices are listed lowest first, and the birefringence is their spread.", "Tensors have x along a and y in the plane of a and b, and a Born tensor is that of the atom at its site's listed position, with a row for each direction of the field. An element's sites are numbered in the structure's order.", "The listed frequencies are harmonic, at Γ and transverse, with each degenerate set given once. Stability away from Γ wasn't calculated.", "The values leave out spin–orbit coupling."], "caution": "Some of these results are doubtful; see the notes after them.", "structure": {"cell": {"a": 8.384, "b": 5.516, "c": 5.968, "beta": 88.48}, "sites": [["Pt", "2a", 0, 0, 0], ["Cr", "4i", 0.3583, 0, 0.2491], ["O", "4i", 0.2307, 0, 0.04], ["O", "4i", 0.2732, 0, 0.4844], ["O", "8j", 0.0238, 0.251, 0.7658]], "relaxed_in": "r²SCAN+rVV10", "starting_structure": "a calculated one, made by putting other elements into a structure from the Materials Project or the Crystallography Open Database and relaxing it with the learned potential PET-OMat"}, "values": {"static_permittivity": 8.76, "electronic_permittivity": 6.36, "ionic_permittivity": 2.41, "refractive_index": 2.52, "principal_refractive_indices": [2.131, 2.596, 2.792], "birefringence": 0.661, "reflectance_below_the_gap": 0.187, "electronic_polarisability_Å3_per_formula_unit": 21.1, "static_permittivity_tensor": [[8.97, 0, -0.05], [0, 12.1, 0], [-0.05, 0, 5.18]], "electronic_permittivity_tensor": [[6.74, 0, 0.03], [0, 7.8, 0], [0.03, 0, 4.54]], "born_charges_e": [{"site": "Pt", "mean": 3.25, "tensor": [[2.97, 0, -1.13], [0, 4.67, 0], [-0.02, 0, 2.09]]}, {"site": "Cr", "mean": 4.34, "tensor": [[4.3, 0, 0.93], [0, 5.59, 0], [-0.59, 0, 3.12]]}, {"site": "O1", "mean": -1.29, "tensor": [[-2.63, 0, -2.11], [0, -0.14, 0], [-0.97, 0, -1.1]]}, {"site": "O2", "mean": -0.92, "tensor": [[-0.44, 0, 0.6], [0, -0.38, 0], [0.86, 0, -1.94]]}, {"site": "O3", "mean": -1.87, "tensor": [[-1.36, -1.71, 0.57], [-1.97, -3.7, 1.0], [0.35, 0.75, -0.56]]}], "infrared_active_frequencies_cm-1": [165, 195, 224, 249, 267, 320, 339, 390, 460, 507, 526, 753, 791, 872, 1059], "permittivity_that_each_adds": [0.03, 0.02, 0.05, 0.11, 0.06, 0.02, 0.02, 0.02, 0.0, 0.03, 0.02, 1.21, 0.54, 0.18, 0.1], "other_optical_frequencies_cm-1": [68, 115, 158, 170, 286, 303, 330, 395, 429, 474, 502, 878, 879, 945, 1079], "highest_polar_longitudinal_frequency_cm-1": 1096}, "ground_state": {"method": "r²SCAN+rVV10", "program": "dft", "energy_above_hull_meV_per_atom": 27, "magnetic_order": "none"}, "notes_on_the_results": {"notes": ["Light that passes straight through the layers has indices of 2.595 and 2.792, which differ by 0.197. The least direct gap is only 1.37 eV in r²SCAN+rVV10, whose gaps are usually too narrow, so the electronic permittivity and the figures that grow with it may be too large. In our tests r²SCAN's ε∞ was 7% above measurement in GaAs, but 29% in Cu₂O, whose band edge has d states.", "For a field straight across the layers the static permittivity is 5.18. Of the 2.41 that the ions add to the mean permittivity, 1.21 comes from the vibration at 753 cm⁻¹ (kinetic energy 69% O and 31% Cr) and 0.54 from that at 791 cm⁻¹ (79% O and 20% Cr). The lowest vibration that adds 0.1 or more is at 249 cm⁻¹ (41% Pt, 40% O and 19% Cr), and adds 0.11. The polar vibrations' mean frequency, weighted by what each adds and taken over inverse squares, is 593 cm⁻¹. That leaves out those under 249 cm⁻¹, which together add only 0.10.", "The lowest optical vibration's kinetic energy is 92% O, and the highest one's 73% O and 27% Cr.", "The structure's symmetry forbids piezoelectricity.", "The remaining notes are on the crystal's structure and ground state.", "In our tests on compounds of Rh, Ir, Pd, Pt or Au with oxygen or a halogen, so narrow a gap in r²SCAN+rVV10 was typically 45 to 65% narrower than HSE06's, which may itself be too wide."]}, "run_times": {"this_property": ["r²SCAN+rVV10 finite-difference Γ-point phonons with their ground state (11 atoms, 180 k-points): 84 s on 16 vCPUs (AMD EPYC).", "r²SCAN DFPT permittivity and Born charges with their ground state (11 atoms, 180 k-points, further k-points of its own for the field's response): 12 s on 16 vCPUs (AMD EPYC).", "Together these used 26 vCPU-minutes."]}}